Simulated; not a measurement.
{"material": "amorphous SiO₂/largely crystalline HfO₂ with an oxide layer of 75% Ba and 25% Pb", "family": "dipole layers between amorphous silica and largely crystalline hafnia", "design": {"dopant": "Pb", "codopant": "Ba", "share": 75}, "added_cations_1e14_per_cm2": {"Ba": 5.44, "Pb": 1.81}, "method": "Learned potentials made this structure. NEP89 quenched the two films, and PET-MAD relaxed them, and then, with every mass set to 25 u, melted the middle of the stack at 5000 K, held it at 3200 K for 4.5 ps, cooled it to 1400 K in 9 ps and then to 100 K, and relaxed it. r²SCAN at 500 eV (PAW, Γ point, dipole correction) then relaxed it for up to 12 steps, towards 0.12 eV/Å. Atoms tagged 0 stayed where the potentials put them, and those tagged 2 moved as one body. The undoped stacks' and crystalline oxides' values were calculated beforehand in the DFT code, with the same PAW files. A threshold shift is the vacuum step of a blank, which is the same stack with a layer of HfO₂, less this stack's.", "check_against_measurements": "This method missed its check: for six elements, differences between mean shifts were 0.32 V off, where 0.25 was allowed and predicting no change gives 0.44. That supports a large change's direction, and not its size. The other quantities are unchecked. No measured shift was compared for Ba. No measured shift was compared for Pb.", "limits": "There is no silicon channel, gate metal or fixed charge, and the layer was put at the interface by hand. The potentials have no explicit long-range electrostatics. PET-MAD's energies favour large dipoles more than r²SCAN's do, so it probably exaggerates differences between layers. The slab's free faces can set its gap. The melt's height is fixed by an assumed volume for each oxide, which the added thickness mostly repeats.", "note": "This is one small glass. Its step scatters from glass to glass by 0.6 to 1.2 V, depending on the layer, so only the mean of many is a prediction. A state's shares are as the DFT code divides it among the atoms, and another division would give other shares.", "zero_of_the_shifts": "The blank only adds HfO₂ to HfO₂, which should shift nothing, yet its vacuum step lies 0.26 ± 0.05 V from that of the stack with no layer, for an unknown cause. So the zero of these shifts is unsure by about that much, and those from the blank were mostly more negative than the measured ones.", "threshold_shift_of_all_cells_V": {"mean": -1.368, "standard_error": 0.085, "cells": 128, "mean_from_the_stack_with_no_layer": -1.103}, "r2SCAN": {"vacuum_step_hafnia_less_silica_eV": -0.443, "slab_gap_eV": 3.744, "highest_filled_state_shares": {"O": 0.94, "Si": 0.0, "Hf": 0.05, "Ba": 0.01, "Pb": 0.0}, "lowest_empty_state_shares": {"O": 0.4, "Si": 0.02, "Hf": 0.0, "Ba": 0.08, "Pb": 0.49}, "threshold_shift_V": -0.852, "largest_force_left_eV_per_angstrom": 0.084, "dopants": {"Ba": {"effective_coordination_number": 5.2, "oxygen_bond_angstrom": 2.689, "share_of_its_oxygens_on_Si": 0.64, "share_of_its_oxygens_on_Hf": 0.43}, "Pb": {"effective_coordination_number": 3.24, "oxygen_bond_angstrom": 2.318, "share_of_its_oxygens_on_Si": 1.0, "share_of_its_oxygens_on_Hf": 0.0}}, "Si_O_Si_bridges": 41, "oxygens_on_one_Si": 14, "O_O_bonds": 0}, "structure_from_the_learned_potentials": {"cell_angstrom": [10.5, 10.5, 30.0], "elements": "O O Si O O O O Si O O O Si O O O Si O Si Si O O O O O O O Si O Si Si O O O Si O O Si O Si O Si O O O O Si O O Si O Si O O O O Si O O Si O O Si Si O O Si Si O Si Si O O O O Hf O O O O O O O O O Hf Hf O Hf Hf O O Hf O Hf O O O Hf O Hf Hf O O O O O O Hf Hf O O O Hf Hf O O Hf O Hf O O Hf O O O Hf O O O O Hf Hf O Hf O O O Hf O O O O Hf Hf Ba O Ba Ba O Pb O Pb Ba O O Ba O O Ba O", "tags": "1000100110000110010010110010011010101111100110011111001110000100111100112212111222122212111221121121212122212211121212112222122111122211211121211111111111111111", "positions_angstrom": [[6.467, 9.098, 10.055], [10.329, 9.98, 5.614], [3.38, 1.358, 6.317], [6.757, 5.049, 8.511], [0.828, 9.37, 10.074], [6.169, 8.656, 5.814], [4.841, 9.188, 7.996], [3.786, 9.202, 12.246], [7.766, 3.093, 12.982], [3.032, 5.545, 5.389], [8.821, 7.913, 5.69], [7.364, 7.682, 6.357], [7.902, 3.769, 6.542], [8.038, 5.73, 12.595], [0.242, 2.609, 10.752], [0.332, 0.782, 6.432], [10.494, 8.426, 7.722], [4.147, 2.115, 9.312], [10.331, 9.633, 8.812], [9.469, 2.91, 8.538], [8.337, 7.229, 10.422], [4.723, 3.605, 9.138], [4.635, 6.1, 9.904], [5.219, 0.91, 9.666], [10.488, 4.592, 6.834], [1.016, 7.548, 5.423], [10.088, 3.715, 9.804], [3.54, 8.05, 6.051], [9.413, 3.357, 6.978], [6.948, 4.456, 12.626], [1.92, 3.238, 12.6], [0.295, 0.471, 8.036], [9.016, 4.668, 10.48], [10.304, 8.426, 6.092], [5.916, 4.791, 13.84], [1.853, 0.997, 5.997], [0.929, 9.712, 11.681], [6.238, 4.356, 11.149], [2.623, 2.638, 15.865], [5.95, 0.739, 14.702], [1.69, 2.211, 11.408], [9.912, 2.078, 6.11], [6.963, 6.157, 6.054], [4.076, 0.151, 12.958], [0.86, 4.688, 9.314], [3.625, 4.202, 6.155], [1.872, 6.428, 7.554], [2.165, 8.825, 12.249], [7.774, 8.372, 9.45], [3.951, 9.339, 10.581], [5.6, 4.877, 9.708], [1.351, 0.734, 11.963], [3.558, 1.579, 7.924], [3.666, 2.724, 5.466], [3.712, 2.223, 14.65], [5.103, 9.772, 9.517], [3.514, 10.272, 15.574], [4.324, 0.111, 5.85], [2.386, 6.914, 6.071], [5.187, 4.408, 6.522], [7.48, 7.823, 7.957], [9.095, 6.086, 11.346], [4.714, 9.126, 6.395], [2.556, 3.998, 7.378], [0.082, 6.396, 11.733], [9.728, 9.652, 13.97], [4.332, 0.662, 14.515], [2.927, 2.149, 10.379], [6.7, 4.818, 6.9], [1.29, 4.928, 7.79], [0.688, 9.586, 14.684], [8.821, 9.628, 9.335], [6.417, 5.761, 24.547], [1.167, 8.515, 22.786], [2.852, 3.456, 18.976], [1.158, 5.787, 22.595], [9.957, 9.844, 20.895], [3.512, 2.791, 17.2], [7.829, 9.713, 18.759], [4.67, 8.517, 22.774], [4.669, 0.542, 22.589], [6.417, 0.511, 24.542], [3.369, 1.812, 20.064], [2.914, 5.762, 24.541], [9.919, 9.635, 23.084], [8.165, 1.798, 24.179], [4.564, 4.608, 18.836], [8.166, 7.047, 24.176], [0.875, 0.961, 20.275], [4.712, 9.358, 18.982], [6.37, 7.259, 17.142], [4.667, 1.8, 24.173], [4.665, 3.266, 22.784], [4.525, 0.281, 20.492], [6.467, 4.539, 20.995], [9.916, 8.2, 24.611], [9.141, 0.708, 14.031], [8.218, 0.658, 20.388], [6.414, 8.202, 24.598], [6.524, 8.206, 18.78], [4.666, 7.052, 24.168], [9.714, 2.034, 20.818], [6.414, 2.952, 24.608], [10.326, 8.946, 17.053], [1.162, 3.263, 22.783], [9.914, 5.758, 24.547], [8.172, 8.512, 22.786], [9.375, 2.856, 18.672], [9.912, 4.382, 23.076], [9.913, 2.95, 24.604], [9.785, 0.644, 18.8], [9.99, 5.064, 20.89], [1.62, 9.984, 16.395], [2.913, 4.383, 23.076], [0.848, 7.645, 19.485], [2.92, 8.201, 24.598], [2.763, 8.564, 19.071], [9.92, 0.509, 24.555], [8.102, 5.713, 20.397], [3.224, 6.981, 20.25], [2.914, 2.951, 24.603], [2.92, 9.634, 23.072], [8.172, 0.536, 22.598], [4.668, 5.787, 22.591], [2.505, 8.218, 17.138], [1.165, 1.798, 24.175], [2.921, 0.51, 24.54], [6.425, 10.186, 20.956], [1.441, 1.541, 16.024], [6.217, 6.947, 20.268], [4.739, 5.606, 20.512], [6.416, 4.383, 23.078], [8.163, 3.258, 22.784], [1.163, 7.049, 24.175], [2.892, 9.758, 20.937], [8.366, 4.62, 18.77], [8.164, 5.786, 22.594], [1.314, 5.911, 20.434], [2.87, 4.507, 20.939], [1.584, 5.071, 18.656], [1.162, 0.54, 22.594], [1.613, 10.216, 18.679], [6.423, 9.635, 23.073], [9.836, 8.976, 18.937], [6.378, 4.182, 17.15], [8.566, 7.384, 19.326], [0.761, 6.417, 16.703], [6.433, 7.44, 14.435], [9.033, 2.814, 16.74], [3.44, 4.575, 13.531], [4.582, 8.001, 12.862], [7.228, 0.946, 12.727], [10.158, 3.026, 14.259], [8.573, 8.742, 14.571], [7.524, 2.014, 19.125], [8.016, 0.392, 16.466], [10.019, 9.373, 12.365], [0.981, 2.592, 19.056], [2.342, 6.848, 10.408], [2.043, 4.1, 15.379]]}, "structure_after_r2SCAN": {"cell_angstrom": [10.5, 10.5, 30.0], "elements": "O O Si O O O O Si O O O Si O O O Si O Si Si O O O O O O O Si O Si Si O O O Si O O Si O Si O Si O O O O Si O O Si O Si O O O O Si O O Si O O Si Si O O Si Si O Si Si O O O O Hf O O O O O O O O O Hf Hf O Hf Hf O O Hf O Hf O O O Hf O Hf Hf O O O O O O Hf Hf O O O Hf Hf O O Hf O Hf O O Hf O O O Hf O O O O Hf Hf O Hf O O O Hf O O O O Hf Hf Ba O Ba Ba O Pb O Pb Ba O O Ba O O Ba O", "tags": "1000100110000110010010110010011010101111100110011111001110000100111100112212111222122212111221121121212122212211121212112222122111122211211121211111111111111111", "positions_angstrom": [[6.463, 9.087, 10.058], [10.329, 9.98, 5.614], [3.38, 1.358, 6.317], [6.757, 5.049, 8.511], [0.834, 9.366, 10.054], [6.169, 8.656, 5.814], [4.841, 9.188, 7.996], [3.761, 9.251, 12.183], [7.733, 3.268, 12.998], [3.032, 5.545, 5.389], [8.821, 7.913, 5.69], [7.364, 7.682, 6.357], [7.902, 3.769, 6.542], [8.034, 5.867, 12.558], [0.225, 2.621, 10.742], [0.332, 0.782, 6.432], [10.494, 8.426, 7.722], [4.159, 2.11, 9.304], [10.331, 9.633, 8.812], [9.469, 2.91, 8.538], [8.414, 7.27, 10.374], [4.723, 3.605, 9.138], [4.6, 6.128, 9.802], [5.24, 0.91, 9.646], [10.488, 4.592, 6.834], [1.016, 7.548, 5.423], [10.08, 3.733, 9.801], [3.54, 8.05, 6.051], [9.413, 3.357, 6.978], [6.924, 4.623, 12.636], [1.958, 3.31, 12.5], [0.295, 0.471, 8.036], [9.016, 4.7, 10.48], [10.304, 8.426, 6.092], [5.922, 5.021, 13.852], [1.853, 0.997, 5.997], [0.923, 9.752, 11.657], [6.186, 4.472, 11.169], [2.8, 2.903, 15.586], [6.03, 0.839, 14.432], [1.698, 2.24, 11.367], [9.912, 2.078, 6.11], [6.963, 6.157, 6.054], [4.092, 0.236, 12.776], [0.852, 4.701, 9.31], [3.625, 4.202, 6.155], [1.872, 6.428, 7.554], [2.148, 8.854, 12.224], [7.783, 8.399, 9.434], [3.919, 9.337, 10.518], [5.579, 4.906, 9.686], [1.371, 0.765, 11.912], [3.558, 1.579, 7.924], [3.666, 2.724, 5.466], [3.869, 2.42, 14.38], [5.107, 9.773, 9.506], [3.601, 10.516, 15.392], [4.324, 0.111, 5.85], [2.386, 6.914, 6.071], [5.187, 4.408, 6.522], [7.48, 7.823, 7.957], [9.119, 6.132, 11.329], [4.714, 9.126, 6.395], [2.556, 3.998, 7.378], [0.106, 6.387, 11.765], [9.747, 9.88, 13.867], [4.413, 0.835, 14.288], [2.921, 2.145, 10.331], [6.7, 4.818, 6.9], [1.29, 4.928, 7.79], [0.745, 9.871, 14.491], [8.808, 9.668, 9.297], [6.537, 6.164, 24.251], [1.287, 8.918, 22.491], [2.968, 3.824, 18.669], [1.278, 6.19, 22.299], [10.076, 10.24, 20.611], [3.67, 3.064, 16.931], [7.938, 10.085, 18.481], [4.791, 8.92, 22.479], [4.789, 0.944, 22.294], [6.537, 0.914, 24.247], [3.469, 2.182, 19.766], [3.034, 6.165, 24.245], [10.04, 10.038, 22.788], [8.285, 2.201, 23.884], [4.663, 4.987, 18.522], [8.286, 7.45, 23.881], [1.002, 1.342, 19.98], [4.819, 9.718, 18.718], [6.459, 7.528, 16.967], [4.787, 2.202, 23.878], [4.786, 3.668, 22.488], [4.64, 0.666, 20.204], [6.58, 4.902, 20.693], [10.037, 8.602, 24.316], [9.186, 0.939, 13.823], [8.331, 1.042, 20.097], [6.535, 8.605, 24.303], [6.628, 8.575, 18.546], [4.786, 7.454, 23.872], [9.831, 2.423, 20.506], [6.534, 3.355, 24.312], [10.441, 9.25, 16.822], [1.283, 3.665, 22.488], [10.034, 6.16, 24.251], [8.293, 8.914, 22.49], [9.504, 3.252, 18.417], [10.032, 4.784, 22.781], [10.033, 3.353, 24.308], [9.897, 1.021, 18.508], [10.1, 5.417, 20.597], [1.702, 10.311, 16.196], [3.033, 4.786, 22.781], [0.95, 8.02, 19.256], [3.04, 8.604, 24.302], [2.87, 8.917, 18.823], [10.04, 0.912, 24.26], [8.21, 6.084, 20.114], [3.335, 7.328, 19.959], [3.034, 3.354, 24.308], [3.04, 10.037, 22.777], [8.292, 0.939, 22.303], [4.788, 6.19, 22.295], [2.601, 8.538, 16.904], [1.285, 2.201, 23.88], [3.041, 0.913, 24.245], [6.544, 10.558, 20.66], [1.572, 1.86, 15.746], [6.311, 7.319, 20.019], [4.85, 5.958, 20.218], [6.537, 4.786, 22.782], [8.283, 3.661, 22.488], [1.284, 7.452, 23.88], [3.008, 10.152, 20.649], [8.492, 5.015, 18.477], [8.284, 6.189, 22.299], [1.424, 6.264, 20.132], [2.983, 4.862, 20.63], [1.681, 5.437, 18.344], [1.282, 0.943, 22.299], [1.72, 10.578, 18.392], [6.543, 10.037, 22.777], [9.935, 9.336, 18.687], [6.486, 4.568, 16.864], [8.652, 7.774, 19.097], [0.88, 6.797, 16.356], [6.466, 7.735, 14.352], [9.162, 3.19, 16.477], [3.542, 4.782, 13.221], [4.532, 8.042, 12.811], [7.31, 1.15, 12.52], [10.255, 3.283, 14.087], [8.603, 9.014, 14.541], [7.639, 2.39, 18.82], [8.025, 0.825, 16.265], [9.98, 9.449, 12.281], [1.102, 2.959, 18.752], [2.334, 6.901, 10.374], [2.276, 4.385, 15.096]]}, "run_times": ["melt and quench of 2 cells with the learned potential PET-MAD, 64 runs (160 atoms): 2,989 to 5,808 s each on 4 vCPUs (AMD EPYC, Intel Xeon).", "r²SCAN relaxation, 128 runs (160 atoms): 133 to 1,210 s each on 16 vCPUs (AMD EPYC, Intel Xeon).", "HSE06 single point, 4 runs (160 atoms): 426 to 1,100 s each on 16 vCPUs (AMD EPYC, Intel Xeon)."]}